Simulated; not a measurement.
{"subject": "A step of wet etching: the Si–Ge bond of SiH(GeH₃)(SiH₃)–GeH₃, attacked in water by HF, with 3 further water molecules", "context": "The cluster is a free molecule that stands for one site of SiGe, with no lattice to hold it. The etchant is met in dilute HF. Clusters and etchants are crossed systematically, so this needn't be a workable etch, and one step's rate isn't a film's etch rate.", "cluster_smiles": "[SiH3][SiH:1]([GeH3])[GeH3:2]", "etchant_smiles": "[FH:3]", "numbered_atoms": "1 is the centre, 2 leaves it, and 3 or an atom like it attacks. Protons on N, O, S and halogens are free to move, so the names are of the starting forms.", "total_charge": 0, "method": {"search": "A learned potential (OrbMol-v2), with a correction for the solvent that we fitted to DFT, searched at random for the complexes, intermediates and saddles, with protons passing directly or by way of the other molecules. It kept only paths on which the named etchant breaks the named bond, though a water may bind the centre too, and which leave the cluster's other bonds whole. So an attack by another of the molecules, on another bond or on a capping group may be faster. Most of that search ran on a quicker network that we taught to copy the potential, which then refined the lowest. All structures are closed shells, so no path by way of radicals, or of the solid's own electrons and holes, was searched.", "structures_and_vibrations": "B3LYP-D4 in PySCF, in a C-PCM continuum of water with SMD's radii (but at least 2 Å for metals), then converged the lowest candidates, followed each saddle downhill to both its ends by relaxations in short steps, and gave the vibrations, by differences of its forces. Its basis is def2-SVP on H to F, and def2-TZVP on heavier atoms without the main groups' f functions, with diffuse functions on N, chalcogens and halogens. Every structure, vibration and energy here is from DFT or beyond. ", "energies": "Final energies are single points by PySCF, in the def2-TZVPD basis with density fitting, in SMD's continuum of water at 25 °C, with SMD18's radii for Br and I and at least 2 Å for each metal. Elements past Kr have def2's scalar-relativistic core potentials, and there is no other relativity, no spin–orbit coupling and no counterpoise correction. The second continuum is C-PCM, with 1.2 times the van der Waals radii (1.32 Å for H, and at least 2.4 Å for metals) and no surface tensions. The values in a vacuum are on the same structures. There most ions with two or more negative charges don't bind their last electrons, which only the basis holds in. CCSD(T) is a composite estimate of its basis limit in a vacuum, with ωB97M-V's solvation energy added: Hartree–Fock in quadruple zeta, MP2's correlation extrapolated from triple and quadruple zeta (both by PySCF), and Psi4's DLPNO-CCSD(T) less its local MP2 in triple zeta, with its normal cut-offs, but for a tight one on pairs and looser ones on triples. The bases are jun-cc-pV(n+d)Z for H, B to F and Al to Cl, cc-pwCVnZ for the d block, and aug-cc-pwCVnZ less its highest diffuse shell for the heavier p block, with core potentials from Cu on. The d block's outer cores and the heavier p block's d shells are correlated, and other cores are frozen. On 14 small reactions of ours, the local approximation was 0.014 eV (0.6% of their mean size) from canonical CCSD(T) on average, and at most 0.04 eV (3%), and bound every complex a little too weakly.", "charges_and_bond_orders": "Charges, Wiberg's bond orders (both in intrinsic atomic orbitals) and frontier levels are ωB97M-V's in SMD. Atoms are numbered by their lines in that point's own structure, and angles are in degrees.", "free_energies": "A free energy adds to each method's energy the zero-point and thermal terms of a rigid rotor and harmonic oscillator, with Grimme's free-rotor entropy for soft modes, at 1 mol/L. Each state is the lowest arrangement that was found for it, with no symmetry number or entropy of conformers, so values are for one bond. Changes of conformer and of hydrogen bonds, the moves of protons away from an intermediate's centre or within the reactants' and products' complexes, and a metal's uptake of water are all taken to be fast.", "barriers_and_rates": "The barrier is the largest rise in free energy along the path, from the separate reactants, their complex, or any intermediate that is reached before that rise's top. B3LYP-D4, with estimated thermal terms, judges which minima off the path are so reached. But where such a minimum seemed deep enough to raise the barrier, and its way in lay within about 30 kJ/mol of that top, ωB97M-V at 25 °C settles it for all methods. Every method's barrier is along the path that is lowest by ωB97M-V, which needn't be its own lowest. Rates are Eyring's, with no tunnelling or recrossing. The continuum is that of pure water at 25 °C at every temperature, which is a rough stand-in for a hot or concentrated bath, and its own entropy is counted in the energy. Bringing molecules together costs a gas's entropy here, so a barrier from the separate reactants probably grows too fast with temperature, by roughly 15 kJ/mol in 100 K, and these rates give no reliable activation energy."}, "known_errors": "These calculations missed their check against measurements, in every method. On 31 measured rates of molecules in water, ωB97M-V's barriers are 13 kJ/mol (17%) off on average, which is over a hundredfold in rate. It orders 49 of 53 clearly different pairs of molecules' rates rightly, but its differences are about as far off as the measured ones are large. Against 19 etch rates of Si, Ge and their compounds, each taken as one site's barrier, it's 27 kJ/mol (30%) off, and orders only 16 of 21 clear pairs rightly, so it doesn't predict selectivities. Its 22 activation energies are 30 kJ/mol (51%) too low on average. No molecule tested an oxidation, fluoride's attack on Si, or any bond of Si or Ge but Si–O, and nothing tested HfO₂, ZrO₂, a low-k film or any III–V compound but AlN. For bonds of Ge, ωB97M-V rightly makes SiGe slower than Si in TMAH, but with a barrier 40 kJ/mol (46%) too high. That of Ge in H₂O₂ is 57 (83%) too high, which wrongly makes it slower than Si there, though it really etches far faster. In our own tests, three new searches in place of the one, with an earlier and less thorough way of following them up, moved 102 barriers by 4 kJ/mol (6%) on average, 13 of them by over 10, and by at most 26. Converging and vibrating the structures again in a triple-zeta basis on every atom moved 21 smaller cases' barriers by 1.2 kJ/mol (1.4%) on average, and by at most 4. The forces leave out the grid's response. Adding it, on a finer grid, moved 34 structures' free energies by 0.3 kJ/mol on average (0.4% of a typical barrier), and by at most 3.", "separate_reactants": {"about": "The zero of every level is the cluster alone at 1 mol/L, and the etchant together with its waters at 1 mol/L, each in the continuum.", "cluster": {"centre": "Si2", "centre's_charge": 0.09, "centre's_neighbours": [{"atoms": "Si2–Ge4", "group": "GeH₃, which leaves", "length_ang": 2.392, "bond_order": 0.99, "charge": 0.25}, {"atoms": "Si2–Si1", "group": "SiH₃", "length_ang": 2.343, "bond_order": 1.0, "charge": 0.41, "angle_from_the_leaving_atom": 110}, {"atoms": "Si2–Ge3", "group": "GeH₃", "length_ang": 2.392, "bond_order": 0.99, "charge": 0.25, "angle_from_the_leaving_atom": 110}, {"atoms": "Si2–H8", "group": "H", "length_ang": 1.49, "bond_order": 0.96, "charge": -0.1, "angle_from_the_leaving_atom": 109}], "highest_filled_eV": -9.526, "lowest_empty_eV": 1.182}, "etchant_with_its_waters": {"molecules": "HF + 3 H₂O", "highest_filled_eV": -11.694}}, "mechanism": "associative: the centre takes a new group, and the bond breaks afterwards", "lowest_path_found": [{"point": "the reactants' complex", "molecules": "Ge₂Si₂H₁₀ + HF + 3 H₂O", "free_energy_at_25_C_kJ_per_mol": {"ωB97M-V": 27.8, "PBE0-D3(BJ)": 26.6, "r²SCAN-D4": 28.2, "LC-ωPBE-D3(BJ)": 26.2, "ωB97M-V in C-PCM": 44.6}, "energy_without_thermal_terms_by_ωB97M-V_kJ_per_mol": -24.3, "centre": "Si2", "centre's_charge": 0.08, "centre's_neighbours": [{"atoms": "Si2–Ge4", "group": "GeH₃, which leaves", "length_ang": 2.394, "bond_order": 0.99, "charge": 0.24}, {"atoms": "Si2–Si1", "group": "SiH₃", "length_ang": 2.343, "bond_order": 1.0, "charge": 0.42, "angle_from_the_leaving_atom": 110}, {"atoms": "Si2–Ge3", "group": "GeH₃", "length_ang": 2.394, "bond_order": 0.99, "charge": 0.24, "angle_from_the_leaving_atom": 110}, {"atoms": "Si2–H12", "group": "H", "length_ang": 1.487, "bond_order": 0.96, "charge": -0.1, "angle_from_the_leaving_atom": 109}]}, {"point": "saddle 1", "what": "Between the two ends of its descents, Si2–F5 forms, H19 moves from O7 to O8 and H20 moves from F5 to O7.", "unstable_mode_per_cm": "386i", "that_mode_mostly_changes": ["O7–H19", "O8–H19"], "free_energy_at_25_C_kJ_per_mol": {"ωB97M-V": 78.6, "PBE0-D3(BJ)": 78.0, "r²SCAN-D4": 74.1, "LC-ωPBE-D3(BJ)": 83.6, "ωB97M-V in C-PCM": 93.7}, "energy_without_thermal_terms_by_ωB97M-V_kJ_per_mol": 31.0, "note": "By ωB97M-V, with the thermal terms, it lies under a neighbouring minimum, and so is no barrier from that side.", "centre": "Si2", "centre's_charge": 0.41, "centre's_neighbours": [{"atoms": "Si2–Ge4", "group": "GeH₃, which leaves", "length_ang": 2.539, "bond_order": 0.76, "charge": 0.01}, {"atoms": "Si2–Si1", "group": "SiH₃", "length_ang": 2.34, "bond_order": 0.98, "charge": 0.36, "angle_from_the_leaving_atom": 91}, {"atoms": "Si2–Ge3", "group": "GeH₃", "length_ang": 2.393, "bond_order": 0.96, "charge": 0.2, "angle_from_the_leaving_atom": 91}, {"atoms": "Si2–F5", "group": "F", "length_ang": 1.926, "bond_order": 0.26, "charge": -0.66, "hydrogen_bonds_accepted": 1, "angle_from_the_leaving_atom": 176}, {"atoms": "Si2–H12", "group": "H", "length_ang": 1.488, "bond_order": 0.91, "charge": -0.14, "angle_from_the_leaving_atom": 90}], "other_changing_bonds": [{"atoms": "F5–H20", "length_ang": 1.514, "bond_order": 0.15}, {"atoms": "O7–H19", "length_ang": 1.24, "bond_order": 0.39}, {"atoms": "O8–H19", "length_ang": 1.177, "bond_order": 0.45}], "other_imaginary_modes_counted_as_real_per_cm": ["34i"]}, {"point": "intermediate 1", "what": "an adduct", "molecules": "Ge₂Si₂H₁₀F⁻ + H₃O⁺ + 2 H₂O", "free_energy_at_25_C_kJ_per_mol": {"ωB97M-V": 81.9, "PBE0-D3(BJ)": 82.5, "r²SCAN-D4": 78.7, "LC-ωPBE-D3(BJ)": 89.0, "ωB97M-V in C-PCM": 98.0}, "energy_without_thermal_terms_by_ωB97M-V_kJ_per_mol": 30.4, "centre": "Si2", "centre's_charge": 0.45, "centre's_neighbours": [{"atoms": "Si2–Ge4", "group": "GeH₃, which leaves", "length_ang": 2.392, "bond_order": 0.96, "charge": 0.19}, {"atoms": "Si2–Si1", "group": "SiH₃", "length_ang": 2.341, "bond_order": 0.97, "charge": 0.35, "angle_from_the_leaving_atom": 120}, {"atoms": "Si2–Ge3", "group": "GeH₃", "length_ang": 2.56, "bond_order": 0.74, "charge": -0.01, "angle_from_the_leaving_atom": 90}, {"atoms": "Si2–F5", "group": "F", "length_ang": 1.878, "bond_order": 0.29, "charge": -0.66, "hydrogen_bonds_accepted": 1, "angle_from_the_leaving_atom": 92}, {"atoms": "Si2–H12", "group": "H", "length_ang": 1.489, "bond_order": 0.91, "charge": -0.15, "angle_from_the_leaving_atom": 120}]}, {"point": "saddle 2", "what": "Between the two ends of its descents, Si2–Ge4 breaks.", "unstable_mode_per_cm": "55i", "that_mode_mostly_changes": ["Si2–Ge4"], "free_energy_at_25_C_kJ_per_mol": {"ωB97M-V": 104.0, "PBE0-D3(BJ)": 113.1, "r²SCAN-D4": 107.7, "LC-ωPBE-D3(BJ)": 121.7, "ωB97M-V in C-PCM": 119.5}, "energy_without_thermal_terms_by_ωB97M-V_kJ_per_mol": 60.4, "centre": "Si2", "centre's_charge": 0.76, "centre's_neighbours": [{"atoms": "Si2–Ge4", "group": "GeH₃, which leaves", "length_ang": 3.835, "bond_order": 0, "charge": -0.33}, {"atoms": "Si2–Si1", "group": "SiH₃", "length_ang": 2.355, "bond_order": 0.97, "charge": 0.37, "angle_from_the_leaving_atom": 78}, {"atoms": "Si2–Ge3", "group": "GeH₃", "length_ang": 2.399, "bond_order": 0.97, "charge": 0.21, "angle_from_the_leaving_atom": 85}, {"atoms": "Si2–F5", "group": "F", "length_ang": 1.654, "bond_order": 0.59, "charge": -0.6, "hydrogen_bonds_accepted": 0, "angle_from_the_leaving_atom": 167}, {"atoms": "Si2–H12", "group": "H", "length_ang": 1.483, "bond_order": 0.92, "charge": -0.14, "angle_from_the_leaving_atom": 63}]}, {"point": "intermediate 2", "what": "an intermediate with the bond broken and a new group on the centre", "molecules": "GeSi₂H₇F + GeH₃⁻ + H₃O⁺ + 2 H₂O", "free_energy_at_25_C_kJ_per_mol": {"ωB97M-V": 98.3, "PBE0-D3(BJ)": 104.2, "r²SCAN-D4": 100.4, "LC-ωPBE-D3(BJ)": 116.3, "ωB97M-V in C-PCM": 115.2}, "energy_without_thermal_terms_by_ωB97M-V_kJ_per_mol": 51.4, "centre": "Si2", "centre's_charge": 0.72, "centre's_neighbours": [{"atoms": "Si2–Ge4", "group": "GeH₃, which leaves", "length_ang": 3.691, "bond_order": 0.06, "charge": -0.25}, {"atoms": "Si2–Si1", "group": "SiH₃", "length_ang": 2.349, "bond_order": 0.97, "charge": 0.38, "angle_from_the_leaving_atom": 85}, {"atoms": "Si2–Ge3", "group": "GeH₃", "length_ang": 2.397, "bond_order": 0.97, "charge": 0.2, "angle_from_the_leaving_atom": 80}, {"atoms": "Si2–F5", "group": "F", "length_ang": 1.67, "bond_order": 0.55, "charge": -0.61, "hydrogen_bonds_accepted": 0, "angle_from_the_leaving_atom": 167}, {"atoms": "Si2–H12", "group": "H", "length_ang": 1.482, "bond_order": 0.92, "charge": -0.15, "angle_from_the_leaving_atom": 66}]}, {"point": "saddle 3", "what": "Between the two ends of its descents, H19 moves from O8 to Ge4.", "unstable_mode_per_cm": "782i", "that_mode_mostly_changes": ["O8–H19", "Ge4–H19"], "free_energy_at_25_C_kJ_per_mol": {"ωB97M-V": 91.0, "PBE0-D3(BJ)": 96.4, "r²SCAN-D4": 90.1, "LC-ωPBE-D3(BJ)": 105.3, "ωB97M-V in C-PCM": 103.3}, "energy_without_thermal_terms_by_ωB97M-V_kJ_per_mol": 55.0, "note": "By ωB97M-V, with the thermal terms, it lies under a neighbouring minimum, and so is no barrier from that side.", "centre": "Si2", "centre's_charge": 0.73, "centre's_neighbours": [{"atoms": "Si2–Ge4", "group": "GeH₃, which leaves", "length_ang": 3.733, "bond_order": 0.04, "charge": -0.12}, {"atoms": "Si2–Si1", "group": "SiH₃", "length_ang": 2.352, "bond_order": 0.97, "charge": 0.37, "angle_from_the_leaving_atom": 84}, {"atoms": "Si2–Ge3", "group": "GeH₃", "length_ang": 2.398, "bond_order": 0.97, "charge": 0.2, "angle_from_the_leaving_atom": 80}, {"atoms": "Si2–F5", "group": "F", "length_ang": 1.664, "bond_order": 0.56, "charge": -0.61, "hydrogen_bonds_accepted": 0, "angle_from_the_leaving_atom": 166}, {"atoms": "Si2–H12", "group": "H", "length_ang": 1.482, "bond_order": 0.92, "charge": -0.15, "angle_from_the_leaving_atom": 64}], "other_changing_bonds": [{"atoms": "Ge4–H19", "length_ang": 1.922, "bond_order": 0.47}, {"atoms": "O8–H19", "length_ang": 1.18, "bond_order": 0.45}]}, {"point": "the products' complex", "molecules": "GeSi₂H₇F + GeH₄ + 3 H₂O", "free_energy_at_25_C_kJ_per_mol": {"ωB97M-V": -25.5, "PBE0-D3(BJ)": 3.0, "r²SCAN-D4": -8.6, "LC-ωPBE-D3(BJ)": -13.5, "ωB97M-V in C-PCM": -17.0}, "energy_without_thermal_terms_by_ωB97M-V_kJ_per_mol": -69.2, "centre": "Si2", "centre's_charge": 0.75, "centre's_neighbours": [{"atoms": "Si2–Ge4", "group": "GeH₄, which leaves", "length_ang": 4.21, "bond_order": 0, "charge": 0.39}, {"atoms": "Si2–Si1", "group": "SiH₃", "length_ang": 2.347, "bond_order": 0.97, "charge": 0.39}, {"atoms": "Si2–Ge3", "group": "GeH₃", "length_ang": 2.392, "bond_order": 0.97, "charge": 0.2}, {"atoms": "Si2–F5", "group": "F", "length_ang": 1.671, "bond_order": 0.54, "charge": -0.61, "hydrogen_bonds_accepted": 0}, {"atoms": "Si2–H12", "group": "H", "length_ang": 1.479, "bond_order": 0.92, "charge": -0.15}]}], "barrier": {"at_25_C_kJ_per_mol": {"ωB97M-V": 104.0, "PBE0-D3(BJ)": 113.1, "r²SCAN-D4": 107.7, "LC-ωPBE-D3(BJ)": 121.7, "ωB97M-V in C-PCM": 119.5}, "range_over_the_methods_kJ_per_mol": 17.7, "that_range_as_percent_of_ωB97M-V's_barrier": 17, "by_ωB97M-V_it_runs": "from the separate reactants to saddle 2", "its_parts_by_ωB97M-V_kJ_per_mol": {"energy_in_a_vacuum": 122.6, "the_continuum": -62.2, "zero_point_energy": -3.2, "thermal_enthalpy": 3.5, "minus_T_times_entropy": 43.3}, "the_same_rise_by_the_structures'_B3LYP-D4_kJ_per_mol": 121.5}, "rates": [{"celsius": 25, "barrier_by_ωB97M-V_kJ_per_mol": 104.0, "log10_of_the_rate_per_second_with_1_mol_per_L_of_etchant": {"ωB97M-V": -5.4, "PBE0-D3(BJ)": -7.0, "r²SCAN-D4": -6.1, "LC-ωPBE-D3(BJ)": -8.5, "ωB97M-V in C-PCM": -8.1}, "log10_of_the_dilute_rate_constant_from_the_separate_reactants_by_ωB97M-V_L_per_mol_s": -5.4}, {"celsius": 80, "barrier_by_ωB97M-V_kJ_per_mol": 112.6, "log10_of_the_rate_per_second_with_1_mol_per_L_of_etchant": {"ωB97M-V": -3.8, "PBE0-D3(BJ)": -5.1, "r²SCAN-D4": -4.3, "LC-ωPBE-D3(BJ)": -6.4, "ωB97M-V in C-PCM": -6.1}}], "another_path": {"mechanism": "associative: the centre takes a new group, and the bond breaks afterwards", "points": ["the reactants' complex", "saddle 1", "intermediate 1", {"point": "saddle 4", "what": "Between the two ends of its descents, Si2–Ge4 breaks, H19 moves from O8 to Ge4 and H25 moves from O7 to O8.", "unstable_mode_per_cm": "491i", "that_mode_mostly_changes": ["Ge4–H19", "O8–H19"], "free_energy_at_25_C_kJ_per_mol": {"ωB97M-V": 105.2, "PBE0-D3(BJ)": 111.3, "r²SCAN-D4": 103.2, "LC-ωPBE-D3(BJ)": 119.9, "ωB97M-V in C-PCM": 119.8}, "energy_without_thermal_terms_by_ωB97M-V_kJ_per_mol": 65.1, "centre": "Si2", "centre's_charge": 0.75, "centre's_neighbours": [{"atoms": "Si2–Ge4", "group": "GeH₃, which leaves", "length_ang": 3.688, "bond_order": 0.04, "charge": -0.21}, {"atoms": "Si2–Si1", "group": "SiH₃", "length_ang": 2.357, "bond_order": 0.97, "charge": 0.37, "angle_from_the_leaving_atom": 78}, {"atoms": "Si2–Ge3", "group": "GeH₃", "length_ang": 2.399, "bond_order": 0.97, "charge": 0.2, "angle_from_the_leaving_atom": 90}, {"atoms": "Si2–F5", "group": "F", "length_ang": 1.656, "bond_order": 0.59, "charge": -0.6, "hydrogen_bonds_accepted": 0, "angle_from_the_leaving_atom": 160}, {"atoms": "Si2–H12", "group": "H", "length_ang": 1.483, "bond_order": 0.92, "charge": -0.14, "angle_from_the_leaving_atom": 58}], "other_changing_bonds": [{"atoms": "Ge4–H19", "length_ang": 1.971, "bond_order": 0.41}, {"atoms": "O7–H25", "length_ang": 1.513, "bond_order": 0.2}, {"atoms": "O8–H19", "length_ang": 1.144, "bond_order": 0.49}, {"atoms": "O8–H25", "length_ang": 1.038, "bond_order": 0.63}]}, "the products' complex"], "barrier_at_25_C_kJ_per_mol": {"ωB97M-V": 105.2, "PBE0-D3(BJ)": 111.3, "r²SCAN-D4": 103.2, "LC-ωPBE-D3(BJ)": 119.9, "ωB97M-V in C-PCM": 119.8}}, "net_reaction": {"about": "That bond's reaction with the neutral reagent, between separate molecules in the continuum with no explicit water, each at 1 mol/L but for water, which is pure. Against eight measured equilibria, ωB97M-V's net reactions are 28 kJ/mol (109%) too favourable for the four in which HF replaces a borate's OH, and 6 (47%) off on average for the rest. Against the NBS tables (Wagman et al., J. Phys. Chem. Ref. Data 11, Suppl. 2, 1982), ωB97M-V in SMD hydrates a lone HF 14 kJ/mol (43%) too weakly, and a water 4 kJ/mol (16%) too strongly, which by itself makes the side with HF too high.", "smiles": "F + [SiH3][SiH]([GeH3])[GeH3] >> F[SiH]([SiH3])[GeH3] + [GeH4]", "free_energy_at_25_C_kJ_per_mol": {"ωB97M-V": -79.8, "PBE0-D3(BJ)": -60.2, "r²SCAN-D4": -75.8, "LC-ωPBE-D3(BJ)": -68.8, "CCSD(T)": -73.3, "ωB97M-V in C-PCM": -80.3}, "energy_without_thermal_terms_by_ωB97M-V_kJ_per_mol": -69.5}, "other_saddles_or_held_points": {"about": "These are the structures' own B3LYP-D4 energies, with no thermal terms, above the reactants' complex. None is on the paths above.", "list": [{"between": ["the reactants' complex", "intermediate 2"], "is_a_saddle": true, "energy_kJ_per_mol": 102.7, "changing_bonds_ang": ["Si–Ge 3.00"]}]}, "starts_in_the_search": 8647, "series": ["SiH–GeH₃, with SiH₃ or GeH₃ on the centre, in which what changes is the number of GeH₃ groups on the centre", "SiH(GeH₃)(SiH₃)–GeH₃ with each etchant"], "structures_ang": {"the separate cluster": ["Si -1.937 -0.608 0.933", "Si -0.317 0.484 -0.358", "Ge 1.332 1.467 1.070", "Ge 0.727 -1.076 -1.842", "H -2.601 0.336 1.872", "H -1.293 -1.685 1.732", "H -2.983 -1.226 0.074", "H -0.971 1.559 -1.157", "H 0.694 2.475 2.049", "H 2.033 0.369 1.898", "H 2.407 2.207 0.246", "H 1.813 -0.384 -2.692", "H 1.397 -2.203 -1.029", "H -0.302 -1.716 -2.797"], "the reactants' complex": ["Si -0.825 0.238 -3.473", "Si -0.516 0.016 -1.161", "Ge -1.856 1.626 -0.001", "Ge -1.117 -2.191 -0.458", "F 3.346 0.769 0.882", "O 2.167 -1.715 1.425", "O 1.495 1.944 1.903", "O 0.214 -0.254 2.720", "H -0.006 -0.750 -4.226", "H -2.256 0.007 -3.805", "H -0.453 1.602 -3.938", "H 0.915 0.254 -0.830", "H -3.173 1.889 -0.761", "H -2.213 1.129 1.415", "H -1.102 2.968 0.138", "H 0.040 -3.183 -0.707", "H -2.354 -2.689 -1.235", "H -1.456 -2.216 1.047", "H 2.571 1.302 1.285", "H 1.889 -2.171 0.616", "H 2.664 -0.931 1.116", "H 0.971 2.441 1.254", "H 0.908 1.196 2.215", "H 0.811 -0.885 2.248", "H -0.663 -0.393 2.330"], "saddle 1": ["Si -1.911 0.567 0.882", "Si 0.311 0.433 1.604", "Ge 2.081 0.171 0.016", "Ge 0.520 2.962 1.516", "F 0.181 -1.477 1.811", "O -0.623 0.009 -2.804", "O -0.651 -3.060 0.026", "O 0.210 -2.366 -2.122", "H -1.992 1.398 -0.352", "H -2.577 -0.732 0.581", "H -2.738 1.251 1.917", "H 0.629 0.456 3.058", "H 3.395 0.786 0.558", "H 2.408 -1.287 -0.392", "H 1.760 0.945 -1.286", "H 1.877 3.513 2.070", "H -0.532 3.752 2.367", "H 0.415 3.662 0.120", "H -0.220 -2.684 -1.074", "H -0.327 -2.427 0.748", "H -0.099 0.662 -2.310", "H -1.621 -3.000 0.024", "H -1.544 0.192 -2.560", "H -0.129 -1.442 -2.369", "H 1.176 -2.284 -2.029"], "intermediate 1": ["Si -0.496 -1.263 -1.758", "Si 0.778 0.666 -1.391", "Ge 2.913 -0.734 -1.581", "Ge 1.366 1.286 0.843", "F -0.743 1.768 -1.366", "O -2.869 1.381 0.044", "O -2.119 0.655 2.274", "O -0.967 -1.612 2.032", "H -0.320 -1.718 -3.168", "H -0.013 -2.371 -0.888", "H -1.964 -1.128 -1.530", "H 1.257 1.489 -2.536", "H 3.055 -1.579 -2.896", "H 4.238 0.106 -1.597", "H 3.216 -1.804 -0.477", "H 1.542 0.024 1.724", "H 0.358 2.209 1.576", "H 2.733 2.014 0.876", "H -0.968 -2.125 2.857", "H -3.369 0.670 -0.388", "H -2.059 1.526 -0.524", "H -2.451 0.962 1.284", "H -1.451 1.301 2.569", "H -0.027 -1.469 1.825", "H -1.642 -0.256 2.197"], "saddle 2": ["Si -2.070 0.484 2.007", "Si -2.390 -0.673 -0.019", "Ge -0.564 -1.965 -0.886", "Ge -0.304 2.347 -1.133", "F -3.583 -1.770 0.310", "O 1.692 -0.651 2.210", "O 2.178 0.766 0.087", "O 3.106 -0.897 -1.675", "H -3.116 1.525 2.177", "H -2.209 -0.506 3.111", "H -0.731 1.108 2.095", "H -2.959 0.185 -1.087", "H 0.466 -2.337 0.196", "H 0.151 -1.209 -2.019", "H -1.143 -3.276 -1.462", "H -0.949 2.050 -2.556", "H -1.677 2.579 -0.363", "H 0.005 3.887 -1.392", "H 3.642 -0.461 -2.357", "H 1.045 -1.344 1.997", "H 2.532 0.121 -0.618", "H 1.305 1.235 -0.303", "H 1.937 0.226 0.916", "H 1.279 -0.134 2.921", "H 2.358 -1.289 -2.156"], "intermediate 2": ["Si -3.652 -0.646 -0.315", "Si -1.445 -1.437 -0.473", "Ge -0.105 -1.173 1.497", "Ge -0.559 2.134 -0.770", "F -1.576 -3.098 -0.582", "O 2.492 1.200 -0.718", "O 2.406 -1.253 -1.549", "O 3.087 1.118 1.801", "H -4.031 0.141 -1.517", "H -3.809 0.205 0.891", "H -4.603 -1.789 -0.195", "H -0.752 -1.099 -1.739", "H 0.060 0.288 1.951", "H 1.303 -1.773 1.277", "H -0.766 -1.965 2.647", "H -1.259 3.006 0.361", "H -1.456 2.656 -1.977", "H -1.456 0.825 -0.488", "H 1.690 -1.351 -2.198", "H 2.456 0.232 -1.046", "H 1.510 1.573 -0.774", "H 3.308 1.991 2.162", "H 2.135 -1.810 -0.799", "H 2.285 0.845 2.279", "H 2.736 1.180 0.275"], "saddle 3": ["Si -1.534 3.277 -0.826", "Si 0.429 2.032 -0.464", "Ge 0.539 0.894 1.644", "Ge -1.736 -0.912 -1.226", "F 1.661 3.145 -0.354", "O 2.763 -1.219 -0.881", "O 0.405 -2.999 2.171", "O 0.637 -2.754 -0.460", "H -2.084 3.041 -2.185", "H -2.565 2.926 0.184", "H -1.235 4.731 -0.692", "H 0.841 1.199 -1.619", "H 0.537 1.953 2.768", "H 1.853 0.092 1.762", "H -0.640 -0.067 1.884", "H -1.431 0.610 -0.862", "H -3.137 -1.008 -0.504", "H -2.231 -0.680 -2.708", "H -0.284 -2.089 -0.780", "H 2.559 -0.596 -1.597", "H 2.864 -0.659 -0.094", "H -0.222 -3.695 2.426", "H 0.006 -2.174 2.495", "H 1.450 -2.181 -0.620", "H 0.556 -2.867 0.537"], "the products' complex": ["Si -2.879 -2.054 -0.073", "Si -0.830 -0.951 -0.376", "Ge -0.976 1.279 -1.228", "Ge 3.071 -0.660 -1.931", "F -0.081 -1.798 -1.607", "O -1.912 0.219 1.679", "O 2.290 1.151 1.210", "O 0.190 1.342 2.985", "H -2.904 -2.803 1.212", "H -3.117 -3.029 -1.174", "H -4.001 -1.081 -0.075", "H 0.135 -1.124 0.732", "H -0.618 1.322 -2.731", "H -2.412 1.822 -1.068", "H -0.027 2.244 -0.486", "H 2.093 0.526 -1.923", "H 4.511 -0.132 -2.075", "H 2.945 -1.435 -0.608", "H 0.080 2.286 3.173", "H 0.957 1.293 2.363", "H -2.563 0.911 1.485", "H 1.918 1.364 0.338", "H -1.178 0.678 2.163", "H 2.749 -1.591 -3.112", "H 2.558 0.221 1.128"], "saddle 4": ["Si 0.354 2.086 -2.543", "Si 0.298 2.446 -0.214", "Ge 1.701 1.009 1.099", "Ge -2.125 -0.304 -0.616", "F 0.895 3.974 0.009", "O -1.214 -2.087 2.518", "O 0.878 -2.952 1.006", "O 0.596 -1.676 -1.182", "H 0.929 0.755 -2.858", "H -0.994 2.198 -3.155", "H 1.233 3.128 -3.144", "H -1.076 2.512 0.339", "H 2.575 1.883 2.025", "H 2.636 0.175 0.201", "H 0.868 0.053 1.968", "H -2.495 -0.145 0.919", "H -3.222 -1.379 -0.996", "H -2.851 0.981 -1.161", "H -0.341 -1.041 -1.012", "H -0.927 -1.642 3.331", "H 0.145 -2.634 1.598", "H -1.659 -1.389 2.001", "H 1.699 -2.697 1.456", "H 1.346 -1.064 -1.296", "H 0.753 -2.189 -0.293"]}, "run_times": ["search by a learned potential (OrbMol-v2) plus a model of solvation (25 atoms): 719 s on 32 vCPUs (AMD EPYC).", "convergence of saddles, with the descents to their ends, by B3LYP-D4 in C-PCM water, in PySCF, 5 runs (25 atoms): 589 to 1,400 s each on 8 vCPUs (AMD EPYC, Intel Xeon).", "relaxation of the lowest candidates by B3LYP-D4 in C-PCM water, in PySCF, 5 runs (25 atoms): 53 to 574 s each on 8 vCPUs (AMD EPYC, Intel Xeon).", "vibrations by B3LYP-D4 in C-PCM water, in PySCF, 9 runs (14 to 25 atoms): 206 to 1,236 s each on 16 vCPUs (AMD EPYC, Intel Xeon).", "def2-TZVPD single points in PySCF, in four functionals in SMD water, and in ωB97M-V also in C-PCM and a vacuum, 15 runs (2 to 25 atoms): 11 to 929 s each on 4 vCPUs (AMD EPYC).", "search by a learned potential (OrbMol-v2) plus a model of solvation, 3 runs (11 to 14 atoms): 14 to 238 s each on 16 vCPUs (AMD EPYC).", "relaxation of the lowest candidates by B3LYP-D4 in C-PCM water, in PySCF, 5 runs (2 to 14 atoms): 12 to 117 s each on 4 vCPUs (AMD EPYC).", "vibrations by B3LYP-D4 in C-PCM water, in PySCF, 4 runs (2 to 11 atoms): 7 to 222 s each on 4 vCPUs (AMD EPYC).", "search by a learned potential (OrbMol-v2) plus a model of solvation, 2 runs (2 to 5 atoms): 11 to 15 s each on 4 vCPUs (AMD EPYC)."]}